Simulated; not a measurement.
{"material": "amorphous Hf₆₆Ba₁₈Al₁₆ oxide", "family": "optical oxide films and glasses", "design": {"base": "Hf", "second": "Ba", "second_percent": 18, "third": "Al", "third_percent": 16, "fourth": null, "fourth_percent": 0}, "nominal_atomic_percent": {"Al": 5.84, "Ba": 6.57, "Hf": 24.09, "O": 63.5}, "method": "One cell of this glass, which learned potentials quenched from the melt and DFT then relaxed. One cell's values scatter about the glass's. Springs kept the hot anions from pairing. So fast a quench leaves more disorder than a real glass has, and the composition may really crystallise or unmix. VASP then calculated the cells in r²SCAN+rVV10 at one k-point, without spin. A cell counts as relaxed if no force is over 0.15 eV/Å. A learned potential proposes how the ions follow a strain or a field, and directions in which it slides are pinned. That can leave one cell's modulus a fifth too high. The moduli are Voigt's averages, an upper bound. Neighbours are counted within 1.32 times the cation's usual distance to its three nearest anions, and their means are over the cations. The mean bond length averages each kind of bond's median. The formation energy is from the elements' crystals and molecules, whose runs had their own cutoff and k-meshes, with no correction. The electrons' responses are plain r²SCAN's. The spectrum is of independent electrons on a finer mesh, with the empty bands raised by HSE06's shift. Tauc's line is fitted where α is 30,000 to 200,000 per cm, and no gap is given where it ends well below the cells' lowest transitions. The index is at 633 nm, from ε∞ in a finite field, with that spectrum's dispersion.", "check_against_measurements": {"summary": "Against measurements on dense films and bulk glasses of oxides and oxynitrides, this method's mean error, and its root-mean-square error in a change, were: density 1% low and 5% (45 cases); Young's modulus 18% low and 21% (29 cases); index 1% high and 3% (34 cases); dielectric constant κ 3% low and 37% (76 cases); Tauc gap 13% low and 23% (31 cases, and 1 with no value). Over amorphous materials of all sorts, they were 1% high and 2% for 50 bond lengths, and 1% high and 13% for 53 coordination numbers. No formation energy or thermal conductivity was compared.", "properties": {"density": {"bar": "met", "least_change_taken_as_resolved": "12%"}, "Young's modulus": {"bar": "missed, with an error in a change of 21% (23% among films), against a bar of 11% and 64% for predicting no change", "least_change_taken_as_resolved": "26%"}, "refractive index": {"bar": "missed, with an error in a change of 4.1% among films, against a bar of 3.5% and 19% for predicting no change", "least_change_taken_as_resolved": "7%"}, "dielectric constant κ": {"bar": "missed, with an error in a change of 37% (45% among films), against a bar of 15% and 90% for predicting no change", "least_change_taken_as_resolved": "57%"}, "Tauc gap": {"bar": "missed, with an error in a change of 23%, against a bar of 9% and 39% for predicting no change", "least_change_taken_as_resolved": "26%"}, "mean bond length": {"bar": "missed, with an error in a change of 2.7% among films, against a bar of 2% and 22% for predicting no change", "least_change_taken_as_resolved": "4%"}, "mean coordination number": {"bar": "missed, with an error in a change of 13% (15% among films), against a bar of 10% and 69% for predicting no change", "least_change_taken_as_resolved": "17%"}}}, "atoms_in_the_cell": {"Al": 6, "Ba": 7, "Hf": 24, "O": 64}, "density_g_per_cm3": 7.696, "youngs_modulus_gpa": 107.881, "mean_coordination": 6.243, "mean_bond_length_angstrom": 2.236, "formation_energy_ev_per_atom": -3.595, "static_dielectric_constant": 16.766, "refractive_index": 1.958, "tauc_gap_ev": 5.647, "bulk_modulus_gpa": 90.511, "shear_modulus_gpa": 41.45, "electronic_dielectric_constant": 3.734, "hse06_gap_between_levels_at_gamma_ev": 5.36, "failures": [], "structure_from_the_learned_potential": {"cubic_cell_side_angstrom": 11.169, "positions_angstrom": {"Al": [[8.891, 0.538, 8.946], [10.663, 9.516, 8.011], [0.117, 0.224, 5.422], [5.771, 2.067, 3.306], [10.146, 2.421, 10.208], [2.335, 1.671, 3.782]], "Ba": [[1.119, 8.204, 5.664], [0.284, 5.647, 9.356], [4.555, 10.82, 7.046], [4.434, 6.79, 8.624], [7.971, 2.886, 6.602], [9.573, 1.383, 2.807], [2.263, 1.299, 10.824]], "Hf": [[10.201, 9.937, 0.096], [8.351, 4.005, 0.951], [0.864, 4.04, 1.663], [4.34, 3.307, 8.459], [1.859, 8.738, 10.418], [3.494, 6.192, 4.974], [6.218, 8.124, 5.358], [9.484, 9.098, 3.548], [6.608, 1.71, 10.825], [9.079, 6.462, 6.488], [6.003, 5.079, 3.273], [4.034, 7.557, 1.935], [7.626, 5.032, 9.383], [4.291, 3.127, 5.475], [4.443, 4.098, 0.451], [7.484, 8.735, 8.501], [6.083, 10.078, 2.86], [7.922, 7.379, 0.532], [9.143, 5.771, 3.518], [4.985, 9.625, 10.995], [1.996, 10.211, 2.465], [0.551, 7.217, 1.934], [0.759, 2.277, 7.692], [0.569, 4.035, 5.122]], "O": [[0.452, 10.456, 6.869], [6.997, 6.964, 9.834], [7.464, 6.019, 4.739], [6.263, 3.319, 4.534], [6.685, 9.507, 6.78], [0.307, 9.852, 9.519], [4.114, 9.694, 2.088], [9.893, 10.673, 4.656], [2.721, 2.028, 8.18], [1.563, 0.052, 4.365], [5.191, 2.101, 6.935], [2.677, 3.467, 1.124], [5.773, 9.375, 9.215], [7.226, 0.952, 9.113], [5.604, 3.272, 2.048], [8.636, 3.302, 10.036], [1.193, 5.755, 0.711], [6.235, 8.455, 1.267], [6.547, 4.148, 11.019], [4.742, 2.327, 10.316], [7.494, 5.764, 2.002], [6.236, 4.193, 8.293], [5.201, 6.972, 3.744], [0.6, 4.087, 7.172], [6.797, 0.68, 3.316], [4.34, 7.595, 6.153], [1.628, 5.698, 5.411], [10.456, 3.185, 0.737], [11.142, 8.066, 0.142], [0.412, 8.925, 3.217], [2.154, 8.375, 1.332], [9.531, 7.359, 2.135], [10.232, 7.831, 7.521], [2.313, 2.685, 5.37], [10.995, 1.931, 5.763], [7.892, 2.066, 1.096], [3.994, 7.838, 11.029], [9.017, 10.144, 8.197], [3.948, 4.641, 6.797], [7.323, 7.177, 7.128], [1.97, 7.587, 8.891], [4.77, 5.716, 1.563], [0.924, 2.87, 3.343], [3.248, 10.225, 10.188], [9.805, 7.45, 4.804], [8.942, 5.719, 11.013], [5.164, 9.693, 4.559], [5.914, 0.076, 0.624], [3.722, 4.679, 9.819], [9.052, 5.129, 7.969], [4.112, 4.601, 4.023], [9.191, 10.099, 1.835], [9.926, 1.741, 8.254], [0.775, 10.584, 0.934], [2.596, 7.13, 3.38], [2.509, 0.897, 2.182], [7.466, 8.865, 3.811], [4.193, 1.643, 4.016], [9.824, 4.835, 5.334], [0.08, 5.43, 3.066], [8.545, 8.899, 10.499], [0.56, 2.877, 9.643], [9.71, 0.665, 10.552], [8.902, 3.89, 2.907]]}}, "structure_relaxed_by_dft": {"cubic_cell_side_angstrom": 11.154, "positions_angstrom": {"Al": [[8.869, 0.536, 8.929], [10.663, 9.504, 8.011], [0.103, 0.231, 5.417], [5.786, 2.065, 3.286], [10.125, 2.414, 10.181], [2.34, 1.669, 3.771]], "Ba": [[1.124, 8.198, 5.656], [0.28, 5.646, 9.331], [4.54, 10.795, 7.123], [4.453, 6.781, 8.618], [7.958, 2.876, 6.571], [9.591, 1.37, 2.778], [2.24, 1.293, 10.815]], "Hf": [[10.191, 9.919, 0.089], [8.339, 3.991, 0.962], [0.861, 4.039, 1.65], [4.314, 3.299, 8.446], [1.878, 8.711, 10.405], [3.492, 6.174, 4.996], [6.198, 8.14, 5.356], [9.467, 9.082, 3.537], [6.613, 1.734, 10.797], [9.054, 6.45, 6.474], [5.99, 5.082, 3.273], [4.023, 7.547, 1.946], [7.613, 5.009, 9.372], [4.291, 3.117, 5.454], [4.435, 4.094, 0.447], [7.487, 8.724, 8.49], [6.09, 10.076, 2.853], [7.902, 7.351, 0.526], [9.133, 5.764, 3.512], [4.981, 9.622, 10.999], [1.992, 10.197, 2.47], [0.556, 7.207, 1.941], [0.751, 2.268, 7.676], [0.561, 4.032, 5.108]], "O": [[0.452, 10.455, 6.863], [6.985, 6.934, 9.828], [7.453, 6.001, 4.736], [6.254, 3.319, 4.522], [6.693, 9.519, 6.783], [0.33, 9.85, 9.513], [4.125, 9.674, 2.088], [9.871, 10.657, 4.651], [2.71, 2.004, 8.177], [1.536, 0.065, 4.344], [5.174, 2.1, 6.934], [2.673, 3.457, 1.124], [5.774, 9.35, 9.224], [7.195, 0.926, 9.09], [5.608, 3.278, 2.039], [8.593, 3.259, 10.021], [1.208, 5.756, 0.706], [6.227, 8.443, 1.262], [6.535, 4.12, 11.002], [4.73, 2.328, 10.288], [7.489, 5.753, 2.0], [6.21, 4.189, 8.282], [5.187, 6.968, 3.752], [0.618, 4.086, 7.152], [6.823, 0.686, 3.326], [4.32, 7.614, 6.159], [1.616, 5.701, 5.403], [10.44, 3.181, 0.722], [11.146, 8.06, 0.138], [0.406, 8.905, 3.223], [2.15, 8.376, 1.342], [9.519, 7.347, 2.126], [10.214, 7.819, 7.516], [2.313, 2.671, 5.36], [10.959, 1.941, 5.744], [7.879, 2.058, 1.108], [3.966, 7.836, 11.018], [9.019, 10.125, 8.199], [3.938, 4.649, 6.764], [7.299, 7.177, 7.11], [1.976, 7.586, 8.844], [4.768, 5.715, 1.555], [0.935, 2.867, 3.328], [3.246, 10.222, 10.181], [9.792, 7.435, 4.793], [8.934, 5.687, 10.993], [5.161, 9.707, 4.559], [5.912, 0.093, 0.633], [3.708, 4.685, 9.805], [9.034, 5.116, 7.958], [4.102, 4.599, 4.01], [9.16, 10.077, 1.825], [9.911, 1.738, 8.241], [0.749, 10.584, 0.962], [2.584, 7.121, 3.385], [2.529, 0.889, 2.177], [7.452, 8.845, 3.809], [4.199, 1.652, 3.985], [9.81, 4.833, 5.331], [0.08, 5.42, 3.058], [8.548, 8.862, 10.481], [0.552, 2.884, 9.617], [9.687, 0.662, 10.536], [8.905, 3.873, 2.915]]}}, "run_times": ["melt and quench on the learned potential PET-MAD-S 1.6 (with VASP's single points, to correct its pressure), 6 runs (99 to 104 atoms): 4,669 to 8,162 s each on 4 vCPUs (AMD EPYC, Intel Xeon).", "r²SCAN+rVV10 relaxation in VASP, 6 runs (99 to 104 atoms): 313 to 1,071 s each on 16 vCPUs (AMD EPYC, Intel Xeon).", "r²SCAN response to a field in VASP, 4 runs (99 to 101 atoms): 1,010 to 2,161 s each on 16 vCPUs (AMD EPYC, Intel Xeon).", "r²SCAN+rVV10 force constants in VASP, 4 runs (99 to 101 atoms): 549 to 1,147 s each on 16 vCPUs (AMD EPYC, Intel Xeon).", "r²SCAN+rVV10 elastic constants in VASP, 6 runs (99 to 104 atoms): 911 to 1,730 s each on 16 vCPUs (AMD EPYC, Intel Xeon).", "HSE06 levels in VASP, 4 runs (99 to 101 atoms): 273 to 371 s each on 16 vCPUs (AMD EPYC).", "r²SCAN optical spectrum in VASP, 4 runs (99 to 101 atoms): 624 to 970 s each on 16 vCPUs (AMD EPYC)."]}